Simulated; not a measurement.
{"formula": "Zr4V2Zn3C3", "space_group": "C2/c", "property": "electric field gradients and quadrupole couplings", "method": {"name": "r²SCAN", "program": "dft", "known_error": "In our tests on 74 crystals, 83 quadrupole couplings of various elements lay typically 10% from the measured ones, and within 25% four times in five, though small ones can be far off."}, "notes": ["The gradients are for atoms at rest. Vzz is the tensor's principal value of largest size. A coupling is the size of eQVzz/h, for the isotope's tabulated quadrupole moment Q (Stone, IAEA, INDC(NDS)-0833, 2021). A site's number counts its element's sites in the structure's order."], "caution": "Some of these results are doubtful; see the notes after them.", "structure": {"cell": {"a": 9.603, "b": 5.543, "c": 13.792, "beta": 103.9}, "sites": [["Zr", "8f", 0.1184, 0.0758, 0.0998], ["Zr", "8f", 0.2116, 0.0866, 0.4003], ["V", "8f", 0.0629, 0.4129, 0.9296], ["Zn", "4e", 0, 0.8408, 0.25], ["Zn", "8f", 0.1288, 0.4536, 0.2481], ["C", "4c", 0.25, 0.25, 0], ["C", "8f", 0.0791, 0.2627, 0.5]], "relaxed_in": "r²SCAN", "starting_structure": "a calculated one from the Open Quantum Materials Database"}, "values": {"sites": {"Zr1": {"Vzz_1e21_V_per_m2": 3.09, "asymmetry": 0.25, "isotope": "91Zr", "quadrupole_coupling_size_MHz": 13.2, "highest_NQR_line_MHz": 3.9}, "Zr2": {"Vzz_1e21_V_per_m2": 3.04, "asymmetry": 0.5, "isotope": "91Zr", "quadrupole_coupling_size_MHz": 12.9, "highest_NQR_line_MHz": 3.71}, "V": {"Vzz_1e21_V_per_m2": 2.02, "asymmetry": 0.14, "Vzz_axis": "at 33° to its shortest bond (to C)", "isotope": "51V", "quadrupole_coupling_size_MHz": 2.54, "highest_NQR_line_MHz": 0.544}, "Zn1": {"Vzz_1e21_V_per_m2": 8.04, "asymmetry": 0.88, "isotope": "67Zn", "quadrupole_coupling_size_MHz": 23.7, "highest_NQR_line_MHz": 6.39}, "Zn2": {"Vzz_1e21_V_per_m2": 7.81, "asymmetry": 0.86, "isotope": "67Zn", "quadrupole_coupling_size_MHz": 23.0, "highest_NQR_line_MHz": 6.24}, "C1": {"Vzz_1e21_V_per_m2": -0.72, "asymmetry": 0.36}, "C2": {"Vzz_1e21_V_per_m2": 0.45, "asymmetry": 0.19}}}, "ground_state": {"method": "r²SCAN", "program": "dft", "energy_above_hull_meV_per_atom": 80, "magnetic_order": "none"}, "notes_on_the_results": {"notes": ["Among the atoms of V, Vzz lies along 2 different directions.", "By Löwdin's projections, V's d orbitals hold 3.88 electrons, and dxy + dx²−y² − (dxz + dyz)/2 − dz² is +0.04, with z along the axis of Vzz. These counts move charge from anions to cations, so they compare only between sites with like neighbours, and to about 0.03 electron. A positive imbalance makes Vzz more positive, but uneven p orbitals, which aren't counted, often outweigh it.", "At Zr1, Zr2, Zn1, Zn2, C1 and C2, a coarser mesh of k-points may change the gradient by up to a quarter, or by 0.04 × 10²¹ V/m² where it is small.", "Where the asymmetry is near 1, Vzz's sign and axis say little."]}, "run_times": {"this_property": ["r²SCAN single point with electric field gradients, 2 runs (24 atoms): 28 s (288 k-points) and 81 s (576 k-points) on 16 vCPUs (Intel Xeon).", "r²SCAN single point (24 atoms, 288 k-points): 20 s on 16 vCPUs (AMD EPYC).", "Together these used 34 vCPU-minutes."]}}